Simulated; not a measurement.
{"material": "amorphous Ti₈₃Pb₁₇ oxide", "nominal_atomic_percent": {"O": 64.66, "Pb": 6.01, "Ti": 29.33}, "how_its_cells_were_made": "The learned potential PET-MAD-S 1.6 cooled 6 melts of about 99 atoms (starting temperature 2900 to 3500 K) at 65 to 77 K/ps, with its pressure corrected to DFT's, to 45% of their starting temperature, and then to 300 K in a few ps. VASP, in r²SCAN+rVV10 without spin, then relaxed each glass's atoms and volume at 0 K. Springs kept the hot anions from pairing. So fast a quench leaves more disorder than a real glass has, and the composition may really crystallise or unmix.", "cell": "Number 5 of 6. One cell's values scatter about the glass's.", "atoms_in_the_cell": {"O": 64, "Pb": 6, "Ti": 29}, "structure": {"method": "A learned potential's quench, last relaxed in r²SCAN+rVV10 by our DFT code.", "cubic_cell_side_angstrom": 10.834, "positions_angstrom": {"O": [[8.31, 5.39, 1.46], [7.24, 7.61, 10.57], [6.57, 1.59, 6.23], [5.06, 10.82, 7.94], [6.35, 0.64, 10.21], [3.65, 2.34, 6.06], [1.71, 10.32, 2.86], [6.56, 8.22, 3.99], [1.46, 5.06, 8.74], [6.96, 9.49, 1.65], [2.69, 10.22, 10.79], [8.61, 10.24, 10.8], [1.29, 2.85, 4.71], [4.16, 9.42, 4.49], [7.34, 9.35, 8.74], [10.44, 3.5, 2.38], [10.64, 6.08, 10.63], [10.1, 2.55, 6.83], [1.49, 7.41, 7.23], [0.11, 0.5, 4.95], [4.49, 6.83, 0.72], [4.2, 1.18, 0.76], [8.68, 6.48, 4.4], [5.92, 0.52, 3.22], [1.97, 8.05, 1.45], [9.93, 8.87, 5.71], [7.34, 4.19, 5.95], [0.1, 6.15, 2.84], [6.36, 4.63, 10.7], [0.65, 10.23, 7.84], [8.69, 1.87, 4.42], [10.07, 3.59, 9.42], [0.19, 9.57, 10.21], [4.77, 2.47, 9.39], [3.26, 1.66, 2.98], [5.67, 5.72, 2.81], [10.09, 5.59, 7.11], [10.11, 10.72, 2.24], [7.19, 9.65, 6.0], [10.34, 1.05, 9.47], [4.93, 9.39, 10.27], [4.15, 9.35, 2.0], [8.58, 0.46, 7.89], [2.75, 0.86, 8.81], [3.23, 4.57, 3.87], [2.98, 7.67, 9.51], [7.76, 3.97, 3.29], [5.92, 6.78, 8.47], [4.46, 3.87, 1.56], [2.2, 5.39, 1.2], [6.65, 2.52, 1.31], [9.02, 9.09, 3.57], [3.38, 6.98, 3.54], [9.91, 4.3, 4.82], [4.01, 5.17, 9.34], [1.29, 8.54, 4.47], [7.59, 2.76, 8.94], [9.67, 7.9, 1.18], [1.25, 1.34, 0.6], [7.82, 7.07, 6.61], [9.62, 8.34, 8.39], [5.47, 2.97, 3.86], [3.45, 5.67, 6.68], [8.61, 6.03, 9.21]], "Pb": [[5.26, 6.53, 4.97], [9.74, 1.85, 1.07], [1.48, 6.0, 5.04], [3.15, 0.17, 6.61], [2.68, 3.61, 10.49], [5.05, 3.69, 7.31]], "Ti": [[2.82, 8.77, 3.42], [4.34, 0.4, 9.74], [1.18, 0.11, 9.72], [10.36, 2.33, 5.07], [5.58, 9.58, 3.17], [6.83, 0.02, 7.21], [7.12, 2.69, 4.82], [9.43, 10.08, 9.16], [6.62, 4.43, 1.95], [5.12, 1.91, 2.35], [8.18, 8.28, 5.04], [6.72, 9.64, 10.6], [3.8, 5.44, 2.27], [0.15, 8.64, 7.18], [6.37, 2.57, 10.23], [3.42, 8.37, 0.23], [10.82, 9.89, 3.98], [8.91, 9.45, 1.74], [2.7, 6.28, 8.19], [2.52, 0.49, 1.56], [9.31, 2.19, 8.4], [8.73, 5.42, 5.89], [9.53, 4.81, 3.05], [0.82, 6.63, 1.29], [3.04, 2.85, 4.42], [10.44, 5.22, 8.89], [5.39, 6.06, 10.11], [8.76, 6.59, 0.2], [7.6, 7.47, 8.43]]}}, "density": {"method": "The volume that VASP's r²SCAN+rVV10 gave after the learned potential's quench.", "known_error": "It was 4% from the measured density (root mean square) in 45 oxide glasses and dense films.", "g_per_cm3": 4.77}, "thermal_conductivity": {"method": "Calculated by the harmonic theory of Allen and Feldman, in r²SCAN+rVV10 without spin, by our plane-wave PAW DFT code. That relaxed the cell's atoms again at its volume, to 0.003 eV/Å, and found its force constants by perturbation theory, at 500 eV and Γ. They were interpolated to 4×4×4 wavevectors, with the long-ranged forces of the Born charges. A mode's diffusivity sums its couplings to the others by the heat flux, and we gave that sum's delta function a Gaussian's standard deviation of 1.1 meV, which is four spacings of the lower half of the modes. The modes have Bose–Einstein statistics, and the structure is frozen at every temperature. Anharmonicity, the long free paths of sound waves, any electrons' heat and a film's interfaces are left out.", "known_error": "It usually reads low, and it failed its check on films. For about 55 bulk oxide glasses at room temperature, it gave a median 0.8 of the measured value, and 0.65 to 1.1 for eight in ten. About a quarter of those were measured as diffusivities, which we multiplied by our own heat capacities. For 19 oxide and nitride films the median was 0.8 too, but that range was 0.5 to 1.6, and it predicted the changes between one laboratory's films no better than assuming none. In–Zn and In–Ga–Zn oxides read 0.45 to 0.75, and no oxide of Hf or Zr could be checked. Other temperatures are nearly unchecked, and the cold values can be much lower still, as Si₃N₄'s was at 100 K.", "cautions": ["Some of these results are doubtful; see the notes after them."], "at_300_k_w_per_m_k": 0.946, "along_x_y_and_z_at_300_k_w_per_m_k": [1.03, 0.903, 0.901], "by_temperature_w_per_m_k": {"100 K": 0.441, "150 K": 0.638, "200 K": 0.777, "250 K": 0.876, "300 K": 0.946, "400 K": 1.03, "500 K": 1.08, "600 K": 1.11}, "notes_on_the_results": {"cautions": ["In this cell, some interpolated modes away from Γ are imaginary, and are left out."]}}, "dielectric_response": {"method": "Perturbation theory in r²SCAN+rVV10 by our DFT code, on a shifted 2×2×2 mesh, with the ions' part from the harmonic modes at Γ. One soft mode can dominate that part in a cell.", "known_error": "These weren't themselves checked against measurements. In 356 oxide cells both constants were a median 2% above those of a method in VASP, whose static constant erred by about 25% against measured oxides. That one was 1.6 to 1.8 times too high for five of nine films with much La or Zr, and only 0.4 to 0.6 of the four highest measured constants, those of Nb₂O₅, SrTa₂O₆, LaLuO₃ and a bismuth borate.", "electronic_dielectric_constant": 5.24, "static_dielectric_constant": 29.2, "mean_born_charges_e": {"O": -2.67, "Pb": 3.35, "Ti": 5.19}}, "run_times": ["r²SCAN+rVV10 relaxation, perturbation theory with a field and Allen–Feldman sums in our DFT code (99 atoms): 602 s on 16 vCPUs (AMD EPYC)."]}